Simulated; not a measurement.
{"formula": "Ag6SnTe4", "space_group": "Fmm2", "property": "phonon spectrum", "method": {"name": "harmonic phonons by finite displacements in r²SCAN+rVV10", "program": "The DFT code for the forces and phonopy 4.13 for the interpolation, with our own scripts for the force constants and sums", "known_error": "In our tests on crystals that r²SCAN makes metals without moments, the entropy at 298 K was typically 2% from the measured one and at worst 13% too low (13 crystals), the highest optical frequency at Γ, without any longitudinal shift, typically 4% and at worst 14% (14), and the zone's boundary wasn't tested."}, "notes": ["The force constants are from frozen waves at 5 distinct wavevectors, on a superlattice that is at least 14 Å across. The softest waves were calculated again with more k-points.", "The electrons are smeared by 0.15 eV, which weakens any anomaly that comes from the Fermi surface.", "The sums over the modes are given whether or not the crystal survives to each temperature, and leave out anharmonicity, thermal expansion and the electrons' part.", "The k-points can move a metal's low modes far: in our tests a denser mesh raised one by half in one metal, and made a large imaginary one real in another.", "An instability that the Fermi surface causes between the calculated wavevectors could be missed, as could a weak one to a uniform strain.", "The Debye temperature is that of a Debye spectrum with the same mean frequency, and can lie far from the usual one, which rests on the sound waves.", "The dispersion's lines are in the reciprocal axes of the conventional cell, and run from Γ up to the wave that doubles the primitive cell. A point with * is interpolated, which is least sure for the lowest branches, and can make a real mode imaginary.", "Wavevectors q are in the reciprocal axes of the conventional cell.", "The values leave out spin–orbit coupling.", "The remaining notes are on the crystal's structure and ground state.", "r²SCAN+rVV10 puts Cu's and Ag's filled d levels too high, so such a compound's gap is typically 0.6 to 1.1 eV too narrow, and can close."], "caution": "Some of these results are doubtful; see the notes after them.", "structure": {"cell": {"a": 9.645, "b": 10.771, "c": 10.615}, "sites": [["Ag", "8b", 0.25, 0.25, 0], ["Ag", "8c", 0, 0.1394, 0.1121], ["Ag", "8d", 0.1472, 0, 0.8942], ["Sn", "4a", 0, 0, 0.4594], ["Te", "8c", 0, 0.2346, 0.8492], ["Te", "8d", 0.2411, 0, 0.644]], "relaxed_in": "r²SCAN+rVV10", "starting_structure": "a calculated one from the Alexandria database"}, "values": {"has_imaginary_modes": false, "highest_frequency_cm-1": 160, "optical_frequencies_at_gamma_cm-1": [27, 30, 34, 45, 46, 46, 51, 56, 57, 57, 59, 67, 67, 72, 80, 84, 98, 98, 100, 100, 106, 111, 113, 114, 116, 117, 137, 138, 143, 160], "frequencies_at_zone_boundary_cm-1": {"q = (1, 0, 0)": [17, 24, 26, 32, 33, 36, 39, 40, 42, 46, 53, 53, 55, 63, 64, 75, 79, 86, 89, 93, 96, 97, 104, 108, 109, 113, 117, 124, 128, 128, 132, 147, 156], "q = (1/2, 1/2, 1/2)": [19, 27, 28, 31, 36, 40, 43, 46, 48, 49, 54, 60, 63, 65, 67, 70, 73, 79, 82, 88, 92, 96, 105, 107, 110, 112, 115, 121, 127, 135, 140, 150, 153], "q = (0, 1, 0)": [19, 26, 27, 32, 34, 34, 36, 42, 43, 48, 48, 51, 65, 66, 74, 74, 76, 80, 85, 87, 96, 96, 105, 106, 110, 112, 114, 122, 128, 137, 137, 138, 158], "q = (0, 0, 1)": [22, 25, 27, 31, 34, 40, 41, 42, 42, 46, 49, 52, 54, 59, 75, 76, 82, 84, 86, 89, 93, 95, 105, 109, 112, 117, 118, 118, 122, 134, 139, 143, 156]}, "dispersion_cm-1": {"(ζ, 0, 0)": {"ζ = 0": [0, 0, 0, 27, 30, 34, 45, 45, 46, 51, 56, 57, 57, 59, 67, 67, 72, 80, 84, 98, 98, 100, 100, 106, 111, 113, 114, 116, 117, 137, 138, 143, 160], "ζ = 1/2*": [21, 21, 27, 33, 34, 35, 35, 43, 47, 50, 52, 55, 58, 61, 68, 73, 74, 82, 85, 93, 96, 98, 105, 109, 112, 113, 114, 120, 123, 133, 136, 146, 158], "ζ = 1": [17, 24, 26, 32, 33, 36, 39, 40, 42, 46, 53, 53, 55, 63, 64, 75, 79, 86, 89, 93, 96, 97, 104, 108, 109, 113, 117, 124, 128, 128, 132, 147, 156]}, "(0, ζ, 0)": {"ζ = 0": [0, 0, 0, 27, 30, 34, 45, 45, 46, 51, 56, 57, 57, 59, 67, 67, 72, 80, 84, 98, 98, 100, 100, 106, 111, 113, 114, 116, 117, 137, 138, 143, 160], "ζ = 1/2*": [17, 21, 25, 34, 35, 36, 36, 45, 46, 46, 54, 55, 55, 64, 68, 70, 73, 76, 84, 90, 99, 102, 106, 107, 109, 111, 114, 121, 122, 133, 140, 141, 159], "ζ = 1": [19, 26, 27, 32, 34, 34, 36, 42, 43, 48, 48, 51, 65, 66, 74, 74, 76, 80, 85, 87, 96, 96, 105, 106, 110, 112, 114, 122, 128, 137, 137, 138, 158]}, "(0, 0, ζ)": {"ζ = 0": [0, 0, 0, 27, 30, 34, 45, 45, 46, 51, 56, 57, 57, 59, 67, 67, 72, 80, 84, 98, 98, 100, 100, 106, 111, 113, 114, 116, 117, 137, 138, 143, 160], "ζ = 1/2*": [17, 17, 26, 31, 33, 40, 43, 45, 46, 46, 54, 55, 55, 67, 69, 69, 73, 83, 85, 88, 94, 95, 102, 106, 113, 115, 116, 118, 121, 137, 141, 150, 152], "ζ = 1": [22, 25, 27, 31, 34, 40, 41, 42, 42, 46, 49, 52, 54, 59, 75, 76, 82, 84, 86, 89, 93, 95, 105, 109, 112, 117, 118, 118, 122, 134, 139, 143, 156]}}, "density_of_states": {"bin_width_cm-1": 10, "percent_of_modes": [0, 2, 8, 10, 10, 8, 8, 7, 6, 7, 8, 9, 5, 5, 4, 3, 0]}, "mean_frequency_cm-1": 79, "mean_frequency_by_element_cm-1": {"Ag": 72, "Sn": 77, "Te": 91}, "debye_temperature_of_the_mean_frequency_K": 152, "widest_gap_cm-1": 0, "zero_point_energy_meV_per_atom": 14.7, "vibrational_free_energy_meV_per_atom": {"50 K": 12, "100 K": 1, "200 K": -35, "298 K": -84, "600 K": -279, "1000 K": -597}, "vibrational_entropy_J_per_K_mol_atoms": {"50 K": 13.2, "100 K": 26.7, "200 K": 42.9, "298 K": 52.6, "600 K": 69.9, "1000 K": 82.6}, "isochoric_heat_capacity_J_per_K_mol_atoms": {"50 K": 16.4, "100 K": 22.0, "200 K": 24.1, "298 K": 24.6, "600 K": 24.9, "1000 K": 24.9}, "isochoric_specific_heat_at_298_K_J_per_g_K": 0.212, "mean_on_site_force_constant_N_per_m": {"Ag": 41, "Sn": 50, "Te": 74}, "rms_displacement_along_one_axis_at_298_K_Å": {"Ag": 0.175, "Sn": 0.164, "Te": 0.145}, "rms_displacement_along_one_axis_at_0_K_Å": {"Ag": 0.054, "Sn": 0.05, "Te": 0.045}, "rms_displacement_by_axis_at_298_K_Å": {"Ag": {"a": 0.169, "b": 0.19, "c": 0.165}, "Sn": {"a": 0.173, "b": 0.131, "c": 0.184}, "Te": {"a": 0.154, "b": 0.151, "c": 0.127}}}, "ground_state": {"method": "r²SCAN+rVV10", "program": "dft", "energy_above_hull_meV_per_atom": 75, "magnetic_order": "none"}, "notes_on_the_results": {"notes": ["The zone's boundary is listed only where a wave doubles the cell. The softest mode there has 69% of its kinetic energy on Ag and 31% on Te. Ag moves furthest.", "The spectrum has no gap wider than 6 cm⁻¹.", "It's calculated as a metal, without LO–TO splitting, so if the real crystal has a gap, the top of each band of modes may be too low."]}, "run_times": {"this_property": ["r²SCAN+rVV10 single point (11 atoms, 6×6×6 k-mesh): 78 s on 4 vCPUs (Intel Xeon).", "r²SCAN+rVV10 single point, 108 runs: from 17 s (11 atoms, 6×6×6 k-mesh) to 5.3 min (22 atoms, 256 k-points) on 16 vCPUs, summing to 3.1 h.", "phonopy, phonon spectrum and thermal properties from given force constants (11 atoms): 1 s on 4 vCPUs (AMD EPYC).", "phonopy, phonon density of states from given force constants (11 atoms): 1 s on 4 vCPUs (AMD EPYC).", "phonopy, phonon dispersion from given force constants (11 atoms): 1 s on 4 vCPUs (AMD EPYC).", "Together these used 49 vCPU-hours."]}}